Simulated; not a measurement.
{"formula": "SrI2·6H2O", "space_group": "P321", "property": "electric field gradients and quadrupole couplings", "method": {"name": "r²SCAN+rVV10", "program": "dft", "known_error": "In our tests on 74 crystals, 83 quadrupole couplings of various elements lay typically 10% from the measured ones, and within 25% four times in five, though small ones can be far off."}, "notes": ["The gradients are for atoms at rest. Vzz is the tensor's principal value of largest size. A coupling is the size of eQVzz/h, for the isotope's tabulated quadrupole moment Q (Stone, IAEA, INDC(NDS)-0833, 2021). A site's number counts its element's sites in the structure's order.", "Spin–orbit coupling is left out, which can move the gradients at and beside I. In our tests it moved some heavy elements' by next to nothing, and Bi's in Bi₂Se₃ by over half.", "Our tests had no ²H. Where water or a CH₃, NH₃ or NH₄ group turns, a measured coupling is an average, and can be far smaller.", "The remaining notes are on the crystal's structure and ground state.", "The gap in r²SCAN+rVV10 is typically 20 to 30% too narrow, by our tests.", "With spin–orbit coupling a gap in r²SCAN+rVV10 is usually too narrow, so it needn't be nearer the real one than the gap without."], "caution": "Some of these results are doubtful; see the notes after them.", "values": {"sites": {"Sr": {"Vzz_1e21_V_per_m2": 0.12, "asymmetry": 0.0, "isotope": "87Sr", "quadrupole_coupling_size_MHz": 0.882, "highest_NQR_line_MHz": 0.147}, "O1": {"Vzz_1e21_V_per_m2": -15.3, "asymmetry": 0.73, "isotope": "17O", "quadrupole_coupling_size_MHz": 9.45, "highest_NQR_line_MHz": 2.62}, "O2": {"Vzz_1e21_V_per_m2": -13.7, "asymmetry": 0.82, "isotope": "17O", "quadrupole_coupling_size_MHz": 8.47, "highest_NQR_line_MHz": 2.31}, "H1": {"Vzz_1e21_V_per_m2": 3.86, "asymmetry": 0.14, "isotope": "2H", "quadrupole_coupling_size_MHz": 0.267, "highest_NQR_line_MHz": 0.209}, "H2": {"Vzz_1e21_V_per_m2": 3.75, "asymmetry": 0.11, "isotope": "2H", "quadrupole_coupling_size_MHz": 0.259, "highest_NQR_line_MHz": 0.202}, "I": {"Vzz_1e21_V_per_m2": -11.4, "asymmetry": 0.0, "Vzz_axis": "along c", "isotope": "127I", "quadrupole_coupling_size_MHz": 189, "highest_NQR_line_MHz": 56.8}}}, "structure": {"cell": {"a": 8.522, "c": 4.193}, "sites": [["Sr", "1a", 0, 0, 0], ["O", "3e", 0.2986, 0, 0], ["O", "3f", 0.7989, 0, 0.5], ["H", "6g", 0.0912, 0.4136, 0.909], ["H", "6g", 0.1035, 0.7801, 0.4775], ["I", "2d", "1/3", "2/3", 0.5472]], "relaxed_in": "r²SCAN+rVV10", "starting_structure": "a guess, made by putting other elements into another crystal's structure, and relaxing or resizing it with learned potentials"}, "ground_state": {"method": "r²SCAN+rVV10", "program": "dft", "energy_above_hull_meV_per_atom": 0, "magnetic_order": "none"}, "notes_on_the_results": {"notes": ["By Löwdin's projections, I's p orbital along the axis of Vzz holds 1.91 electrons, and the two across it 1.84 each on average. These counts move charge from anions to cations, so they compare only between sites with like neighbours, and to about 0.03 electron. In our tests an imbalance of under 0.2 electron followed the gradient poorly.", "Where the asymmetry is near 1, Vzz's sign and axis say little."]}, "run_times": {"this_property": ["r²SCAN+rVV10 single point with electric field gradients (21 atoms, 180 k-points): 17 s on 16 vCPUs (Intel Xeon).", "r²SCAN+rVV10 single point (21 atoms, 180 k-points): 21 s on 16 vCPUs (Intel Xeon).", "Together these used 10 vCPU-minutes."]}}